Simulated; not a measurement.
{"formula": "Ba2SrWO6", "space_group": "I4/m", "property": "relaxed structure and formation energy", "method": {"name": "r²SCAN", "program": "dft", "known_error": "On oxides and halides in our tests, it missed measured formation enthalpies by 0.07 eV per atom and volumes by 1% on average. Its competing phases and elements may have used any of our builds. Put on one zero, their energies agreed within 0.13 meV per atom in nine of ten, but about one magnetic run in fifty ended in another state."}, "notes": ["A learned potential took the relaxation's first steps, and DFT finished it. No distortion of lower symmetry was looked for, except any that an order of spins or orbitals brings, so the crystal may be unstable against one.", "The values with spin–orbit coupling rest on a further run, with no atom moved. All the others leave it out.", "The hull is built from a list of measured and predicted phases of these elements, in the same method. Most of those were relaxed by a learned potential and then loosely by DFT, which in a few left the potential's cell as it was.", "In our tests the cohesive energies of 22 transition metals missed by 0.4 eV per atom on average, and a compound carries its elements' errors in proportion.", "A label such as O1 counts that element's sites, in the structure's order.", "The formation energy is relative to bcc Ba, fcc Sr (ferromagnetic in r²SCAN, unlike the real metal; the moments lower that metal by about 8 meV per Sr atom), bcc W and O₂ molecules.", "In a wide-gap oxide of Ti, V, Nb, Ta, Mo or W, the gap in r²SCAN is typically 0 to 15% below the measured edge of absorption, by our tests."], "structure": {"cell": {"a": 6.028, "c": 8.701}, "sites": [["Ba", "4d", 0, 0.5, 0.25], ["Sr", "2a", 0, 0, 0], ["W", "2b", 0, 0, 0.5], ["O", "4e", 0, 0, 0.2779], ["O", "8h", 0.227, 0.3337, 0]], "relaxed_in": "r²SCAN", "before_relaxation": {"source": "a calculated one from the Open Quantum Materials Database", "space_group": "I4/m", "cell": {"a": 6.015, "c": 8.722}, "sites": [["Ba", "4d", 0, 0.5, 0.25], ["Sr", "2a", 0, 0, 0], ["W", "2b", 0, 0, 0.5], ["O", "4e", 0, 0, 0.2764], ["O", "8h", 0.2221, 0.336, 0]]}}, "values": {"formation_energy_eV_per_atom": -2.993, "energy_above_hull_meV_per_atom": 0, "cohesive_energy_eV_per_atom": 6.08, "band_gap_eV": 3.39, "gap_is_direct": false, "least_direct_gap_eV": 3.46, "density_g_per_cm3": 6.74, "volume_Å3_per_atom": 15.81, "magnetic_order": "none", "formation_energy_with_spin_orbit_eV_per_atom": -2.988, "band_gap_with_spin_orbit_eV": 3.37, "least_direct_gap_with_spin_orbit_eV": 3.44, "dimensions_of_bonding": 3, "is_polar": false, "nearest_neighbours_Å": {"W–O": 1.93, "Sr–O": 2.42, "Ba–O": 2.76}, "neighbours": {"Ba": "12 O (4 at 2.76, 4 at 3.02 and 4 at 3.39 Å) [distorted BaO₁₂ cuboctahedron]", "Sr": "6 O (2 at 2.42 and 4 at 2.43 Å) [SrO₆ octahedron]", "W": "6 O at 1.93 Å [WO₆ octahedron]", "O1": "1 W at 1.93 Å, 1 Sr at 2.42 Å and 4 Ba at 3.02 Å", "O2": "1 W at 1.93 Å, 1 Sr at 2.43 Å and 4 Ba (2 at 2.76 and 2 at 3.39 Å)"}, "shortest_distances_of_other_pairs_Å": {"Ba–Sr": 3.72, "Ba–W": 3.72}, "lowest_mixture_of_other_formulas": [{"formula": "Ba3WO6", "space_group": "P1", "share_of_atoms": 0.667, "formation_energy_eV_per_atom": -2.94, "structure_is_by_analogy": true}, {"formula": "Sr3WO6", "space_group": "Cc", "share_of_atoms": 0.333, "formation_energy_eV_per_atom": -2.993, "structure_is_from": "the Materials Project"}], "energy_above_that_mixture_meV_per_atom": -36}, "notes_on_the_results": {"notes": ["Through its 12 O, Ba shares faces with 6 Ba, 4 Sr and 4 W, and corners with 12 Ba. Through its 6 O, Sr shares faces with 8 Ba, and corners with 6 W. Through its 6 O, W shares faces with 8 Ba, and corners with 6 Sr.", "Another structure of this formula, one from the Materials Project in space group C2/m, lies 1 meV per atom below the crystal, which counts as a tie, and has nearly the same volume.", "No moments survive from a start with parallel spins.", "The band gap is indirect, from a point near k = (0.27, 0.01, 0.96) to the zone-boundary point k = (0.5, 0.5, 0). The least direct gap lies at the zone-boundary point k = (0.5, 0.5, 0). Here k is in the reciprocal axes of the conventional cell."]}, "run_times": {"relaxation_and_ground_state": ["The learned potential PET-MAD, first guess at the structure, which DFT may not use (10 atoms): 14 s on 4 vCPUs (AMD EPYC).", "r²SCAN single point, 3 runs (10 atoms): from 6 s (4×4×4 k-mesh) to 10 s (6×6×6 k-mesh) on 4 vCPUs (AMD EPYC), summing to 24 s.", "r²SCAN relaxation (10 atoms, 4×4×4 k-mesh, 4 steps): 12 s on 4 vCPUs (AMD EPYC).", "r²SCAN single point with band energies, 3 runs (10 atoms, 4×4×4 k-mesh): from 8 s (bands at 39 k-points) to 12 s (bands at 76 k-points) on 4 vCPUs (AMD EPYC), summing to 28 s.", "r²SCAN+SOC single point with band energies (10 atoms, 4×4×4 k-mesh, bands at 9 k-points): 8 s on 16 vCPUs (AMD EPYC).", "Together these used 7.3 vCPU-minutes."]}}